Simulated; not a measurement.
{"formula": "CaNp(PO4)2", "space_group": "C2", "property": "magnetic ground state among collinear orders", "method": {"name": "r²SCAN", "program": "dft", "known_error": "On compounds of Ce, Yb and the actinides in our tests, it told rightly whether a magnet has a net moment or is an antiferromagnet in 29 of 41, and gave moments to 30 of 43 that have no magnetic order."}, "notes": ["The moments are spins alone, and a site's is that within a sphere whose radius is about 0.4 of its atom's shortest bond.", "The values with spin–orbit coupling rest on a further run, with no atom moved and the spins started along c. All the others leave it out. A small change in an actinide's spin doesn't show that the coupling matters little.", "A partly filled 5f shell has several states in r²SCAN, and a calculation can end in one that is up to 0.1 eV per atom above the lowest, with another gap and another ranking of the magnetic orders.", "The moments on neptunium are the spins alone, without the orbital moment, which opposes the spin and is usually as large or larger. The real moments on neptunium, and their order, may be quite different, or they may vanish.", "r²SCAN puts the filled 5f levels of neptunium too high and the empty ones too low, so the real gap may be much wider than r²SCAN's, as it was by 1.5 to 2 eV in our tests of three dioxides.", "With spin–orbit coupling a gap in r²SCAN is usually too narrow, so it needn't be nearer the real one than the gap without."], "caution": "Some of these results are doubtful; see the notes after them.", "values": {"magnetic_order": "ferromagnetic", "kind_of_order_is_decided_in_this_method": false, "net_moment_μB_per_formula_unit": 3.0, "magnetisation_T": 0.23, "site_moments_μB": {"Np": 2.66}, "with_spin_orbit": {"sizes_of_spin_moments_μB": {"Np": 2.53}, "net_spin_moment_μB_per_formula_unit": 2.87}, "without_it_on_the_same_k_points": {"sizes_of_spin_moments_μB": {"Np": 2.66}, "net_spin_moment_μB_per_formula_unit": 3.0}, "list_of_orders_from_another_structure_or_filling": [{"order": "parallel spins", "energy_meV_per_magnetic_atom": 0}, {"order": "spins opposed in none of the Np–Np pairs at 4.53 Å, none at 5.07 Å and all at 7.95 Å", "energy_meV_per_magnetic_atom": 0.3}, {"order": "spins opposed in half of the Np–Np pairs at 4.53 Å, none at 5.07 Å and none at 7.95 Å", "energy_meV_per_magnetic_atom": 1.0}, {"order": "spins opposed in half of the Np–Np pairs at 4.53 Å, all at 5.07 Å and none at 7.95 Å", "energy_meV_per_magnetic_atom": 1.4}, {"order": "spins opposed in all of the Np–Np pairs at 4.53 Å, none at 5.07 Å and none at 7.95 Å", "energy_meV_per_magnetic_atom": 2.1}]}, "structure": {"cell": {"a": 7.527, "b": 5.018, "c": 7.984, "beta": 90.27}, "sites": [["Ca", "2a", 0, 0, 0], ["Np", "2b", 0, 0.9998, 0.5], ["P", "4c", 0.1134, 0.4371, 0.7501], ["O", "4c", 0.0513, 0.2517, 0.2641], ["O", "4c", 0.0622, 0.7329, 0.733], ["O", "4c", 0.2067, 0.3744, 0.9124], ["O", "4c", 0.2179, 0.3508, 0.5887]], "relaxed_in": "r²SCAN", "starting_structure": "a calculated one from the Open Quantum Materials Database"}, "ground_state": {"method": "r²SCAN", "program": "dft", "energy_above_hull_meV_per_atom": 36}, "notes_on_the_results": {"notes": ["By their coarse meshes of k-points, the list's energies can be several meV off.", "The runs in the list of orders had another structure, spin state or filling of the orbitals than the ground state, so their energies don't measure the coupling of its spins.", "The crystal lies 36 meV per atom above another structure of this formula, one from the Materials Project in space group P-1.", "The magnetic order is undecided, since an order that lay near or below parallel spins in rougher runs has no final run on this structure. The values are for the lowest that has one.", "This is the lowest state found from eight collinear starts. The list's distances and energies, per Np, are from rougher runs with fewer k-points, on the structure to which parallel spins first relaxed. With the two compared states relaxed and with the full k-points, the best other state (spins opposed in half of the pairs at 4.53 Å, all at 5.07 Å and all at 7.95 Å) lies 1.1 meV per Np higher. The list leaves out further states, from +1.5 up.", "Parallel spins gain 21 meV per Np by a distortion that changes the crystal's symmetry, to which an opposed order led. Much of that gain may come from another filling of the f orbitals, and not from the atoms' moves.", "A distortion to a lower symmetry strains the crystal by up to 0.5% and shifts atoms by up to 0.05 Å, which is averaged out in the structure that is given. Before that averaging, Np has 8 O at 2.29 to 2.56 Å.", "Another order, which lay 0.3 meV per Np above parallel spins in the rougher runs, has no final run on this state's structure. So their lead may be smaller."]}}